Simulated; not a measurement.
{"formula": "BaNiS2", "space_group": "P4/nmm", "property": "surface energy and work function", "of": {"face": "(1 1 0)", "termination": "half a plane of S, with BaNiS at 1.59 Å beneath it as cut"}, "method": {"name": "r²SCAN on a slab", "program": "dft", "known_error": "In our r²SCAN tests on four faces of Fe and Ni, work functions were 0.25 to 1.0 eV too low, and Fe's mean surface energy matched measurement; other magnets' are untested."}, "notes": ["The slab was started in the crystal's magnetic order, and no other was tried at the face.", "The surface stress is rough: in our test on one face of a metal, it went from 0.8 to 1.9 N/m with the mesh and the thickness.", "The moments are sizes, for each element's outermost atoms, however deep those lie. Each is within a sphere whose radius is about 0.4 of its atom's shortest bond, so a change in that bond at the face changes the value by that alone.", "The cut leaves half of one plane on each side, and a face that ends in a whole plane can have very different values.", "The cut breaks 14.2 Ba–S (3.20 to 3.52 Å) and 7.1 Ni–S (2.36 Å) bonds per nm², for the two new faces together.", "The slab is bare and stoichiometric. A learned potential (PET-OMat) chose its cut and starting positions, from which r²SCAN relaxed it. A reconstruction may have been missed, and no other thickness was tried.", "The remaining notes are on the crystal's structure and ground state.", "Without a U, r²SCAN can turn an insulating sulfide or selenide with moments into a metal, as r²SCAN did GaV₄S₈ in our tests, though most such metals had no gap in HSE06 either.", "r²SCAN can give a metal moments that are too large, or that the real one lacks, and can choose the wrong order."], "caution": "The crystal's structure or ground state is in some doubt; see the notes after the results.", "structure": {"origin_choice": 2, "cell": {"a": 4.489, "c": 8.887}, "sites": [["Ba", "2c", 0.25, 0.25, 0.3044], ["Ni", "2c", 0.25, 0.25, 0.9168], ["S", "2a", 0.75, 0.25, 0], ["S", "2c", 0.25, 0.25, 0.6579]], "relaxed_in": "r²SCAN", "starting_structure": "a measured one from the Crystallography Open Database", "slab": {"atoms": 32, "thickness_A": 12.7, "surface_cell": {"a": 6.33, "b": 8.89, "gamma": 90.0}}}, "values": {"surface_energy_J_per_m2": 0.49, "work_function_eV": 4.65, "tensile_surface_stress_averaged_over_directions_N_per_m": 0.3, "outer_atoms_move_out_from_slab_middle_A": {"S": -0.14}, "moment_within_spheres_of_topmost_atoms_μB": {"Ni": 1.26}, "their_moment_within_spheres_in_the_crystal_μB": {"Ni": 1.09}}, "ground_state": {"method": "r²SCAN", "program": "dft", "energy_above_hull_meV_per_atom": 22, "magnetic_order": "antiferromagnetic"}, "notes_on_the_results": {"notes": ["The remaining notes are on the crystal's structure and ground state.", "In its magnetic order, a distortion strains the crystal by up to 0.3%, which is averaged out in the structure that is given."]}, "run_times": {"this_property": ["The learned potential PET-OMat, first guess at the structure, which DFT may not use (16 atoms): 12 s on 4 vCPUs (AMD EPYC).", "The learned potential PET-OMat, screening and relaxations of candidate slabs, 4 runs: from 54 s (at most 96 atoms, 1 face) to 2.7 min (at most 96 atoms, 12 faces) on 16 vCPUs, summing to 6.2 min.", "r²SCAN relaxation in a fixed cell, 4 runs (spin-polarised, cell with vacuum): from 52 s (32 atoms, 36 k-points, 3 steps) to 9.6 min (32 atoms, 30 k-points, 6 steps) on 16 vCPUs (Intel Xeon), summing to 24 min.", "r²SCAN single point, 6 runs (spin-polarised): from 28 s (16 atoms, 648 k-points) to 5.2 min (32 atoms, 63 k-points, cell with vacuum) on 16 vCPUs, summing to 12 min.", "Together these used 11 vCPU-hours.", "These runs were for 3 cuts of its faces together."]}}